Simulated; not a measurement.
{"formula": "LaRu2GeC", "space_group": "Cmcm", "property": "plasma frequency and Fermi velocity", "method": {"name": "r²SCAN", "program": "The DFT code and BoltzTraP2 26.3.1", "known_error": "In our tests on 28 metals, its plasma frequencies missed the measured ones by 13% in the median and were mostly too high, most of all in the magnets Fe and FeSn, at 1.7 and 2.6 times the measured."}, "notes": ["BoltzTraP2 interpolated the bands from 560 irreducible k-points. The sums over the Fermi surface are at 300 K, without spin–orbit coupling. The plasma frequency is Drude's, unscreened. All electrons are taken to have one mean free path λ, which isn't calculated. Correlations that make electrons heavier are left out."], "values": {"plasma_frequency_eV": 3.29, "rms_fermi_velocity_1e5_m_per_s": 3.71, "resistivity_times_mean_free_path_1e-16_ohm_m2": 18.1, "lowest_plasma_frequency_eV": 2.54, "highest_plasma_frequency_eV": 4.0, "resistivity_times_mean_free_path_along_best_axis_1e-16_ohm_m2": 12.3, "resistivity_times_mean_free_path_along_worst_axis_1e-16_ohm_m2": 27.3}, "structure": {"cell": {"a": 4.073, "b": 11.162, "c": 7.315}, "sites": [["La", "4c", 0, 0.4482, 0.25], ["Ru", "8f", 0, 0.1623, 0.0589], ["Ge", "4c", 0, 0.7287, 0.25], ["C", "4a", 0, 0, 0]], "relaxed_in": "r²SCAN", "starting_structure": "a calculated one from the Alexandria database"}, "ground_state": {"method": "r²SCAN", "program": "dft", "energy_above_hull_meV_per_atom": 0, "magnetic_order": "none"}, "notes_on_the_results": {"notes": ["The plasma frequency is 4.00 eV along c, 3.15 along a and 2.54 along b, with a root mean square of 3.29. On their own k-mesh, these sums have 0.50 states per eV and atom at the Fermi level.", "The resistivity times λ is 12.3 × 10⁻¹⁶ Ω m² along c, 20.9 along a and 27.3 along b, with a harmonic mean of 18.1."]}, "run_times": {"this_property": ["r²SCAN single point with band energies, 5 runs (10 atoms, 300 k-points): from 8 s (bands at 102 k-points) to 19 s (bands at 560 k-points) on 16 vCPUs (AMD EPYC), summing to 64 s.", "BoltzTraP2, band interpolation and Boltzmann transport, 3 runs (10 atoms, 5 bands): from 3 s (102 irreducible k-points) to 3 s (560 irreducible k-points) on 4 vCPUs, summing to 9 s.", "Together these used 18 vCPU-minutes."]}}